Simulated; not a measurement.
{"formula": "La2FeZnC", "space_group": "P4/mmm", "property": "magnetic ground state among collinear orders", "method": {"name": "r²SCAN", "program": "dft", "known_error": "On metals of V to Ni other than oxides and halides in our tests, it told rightly whether a magnet has a net moment or is an antiferromagnet in 82 of 96, made strong magnets' net moments 14% too large on average, and gave moments to 13 of 22 that have no magnetic order. Its competing phases and elements may have used any of our builds. Put on one zero, their energies agreed within 0.13 meV per atom in nine of ten, but about one magnetic run in fifty ended in another state."}, "notes": ["The moments are spins alone, and a site's is that within a sphere whose radius is about 0.4 of its atom's shortest bond.", "r²SCAN puts the magnetic metals Cr, Fe and Co too low in energy beside many of their compounds, so one that has been made can seem unstable, most of all where that element is among its competing phases.", "Plain r²SCAN's moments in the antiferromagnetic metals that we tested were about right where the measured ones are large, but 1 to 2 μB too high where those are about 2 μB or less. Plain r²SCAN also gives moments, small or large, to many metals that have no magnetic order."], "caution": "Some of these results are doubtful; see the notes after them.", "structure": {"cell": {"a": 5.364, "c": 3.753}, "sites": [["La", "2e", 0, 0.5, 0.5], ["Fe", "1a", 0, 0, 0], ["Zn", "1c", 0.5, 0.5, 0], ["C", "1b", 0, 0, 0.5]], "relaxed_in": "r²SCAN", "starting_structure": "a calculated one from the Alexandria database"}, "values": {"magnetic_order": "antiferromagnetic", "kind_of_order_is_decided_in_this_method": true, "net_moment_μB_per_formula_unit": 0.0, "site_moments_μB": {"Fe": [2.04, -2.04], "Zn": [0.08, -0.08]}, "list_of_orders": [{"order": "the ground state's order (spins opposed in all of the Fe–Fe pairs at 3.75 Å and none at 5.36 Å)", "energy_meV_per_magnetic_atom": -362}, {"order": "spins opposed in all of the Fe–Fe pairs at 3.75 Å and all at 5.36 Å", "energy_meV_per_magnetic_atom": -303}, {"order": "spins opposed in none of the Fe–Fe pairs at 3.75 Å and half at 5.36 Å", "energy_meV_per_magnetic_atom": -135}, {"order": "spins opposed in none of the Fe–Fe pairs at 3.75 Å and all at 5.36 Å (1.5 μB on Fe)", "energy_meV_per_magnetic_atom": -104}, {"order": "parallel spins", "energy_meV_per_magnetic_atom": 0}]}, "ground_state": {"method": "r²SCAN", "program": "dft", "energy_above_hull_meV_per_atom": 41}, "notes_on_the_results": {"notes": ["By their coarse meshes of k-points, the list's energies can be several meV off.", "Spins are opposed in all of the Fe–Fe pairs at 3.75 Å and in none at 5.36 Å. The spins form alternating (001) layers, 3.8 Å apart.", "This is the lowest state found from 20 collinear starts. The list's distances and energies, per Fe, are from rougher runs with fewer k-points, on one structure close to the final one. With the two compared states relaxed and with the full k-points, this state lies 223 meV per Fe below parallel spins."]}}